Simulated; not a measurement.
{"formula": "SrLaAu2Ge2", "space_group": "Imm2", "property": "Mössbauer parameters", "of": {"nucleus": "197Au"}, "method": {"name": "r²SCAN", "program": "dft", "known_error": "Those of linear gold(I) were 11 to 38% too small, and those of square-planar gold(III) up to 1.9 mm/s off, most of all where the measured one is near zero."}, "notes": ["Spin–orbit coupling is left out, which can move the gradients at and beside Au. In our tests it moved some heavy elements' by next to nothing, and Bi's in Bi₂Se₃ by over half.", "The line was fitted to shifts from −1.47 to +2.45 mm/s, so one outside that range may be further off."], "caution": "The crystal's structure or ground state is in some doubt; see the notes after the results.", "structure": {"cell": {"a": 4.438, "b": 8.638, "c": 7.699}, "sites": [["Sr", "2a", 0, 0, 0], ["La", "2b", 0, 0.5, -0.0086], ["Au", "4d", 0, 0.2516, 0.3282], ["Ge", "4d", 0, 0.2386, 0.6618]], "relaxed_in": "r²SCAN", "starting_structure": "a calculated one, made by putting other elements into a structure from the Materials Project or the Crystallography Open Database and relaxing it with the learned potential PET-OMat"}, "values": {"sites": {"Au": {"isomer_shift_mm_per_s": null, "quadrupole_splitting_mm_per_s": 4.44, "Vzz_1e21_V_per_m2": 41.9, "asymmetry": 0.02, "Vzz_axis": "at 88° to its shortest bond (to Ge)"}}}, "ground_state": {"method": "r²SCAN", "program": "dft", "energy_above_hull_meV_per_atom": 19, "magnetic_order": "none"}, "notes_on_the_results": {"notes": ["The parameters are for atoms at rest. Velocities are for the γ ray of 77.3 keV. The splitting has the sign of eQVzz, for the ground level's tabulated quadrupole moment Q of +547 mb (Stone, IAEA, INDC(NDS)-0833, 2021).", "At Au the isomer shift comes out as +4.42 mm/s.", "By Löwdin's projections in the DFT code, Au's d orbitals hold 9.58 electrons, and dxy + dx²−y² − (dxz + dyz)/2 − dz² is −0.06, with z along the axis of Vzz. These counts move charge from anions to cations, so they compare only between sites with like neighbours, and to about 0.03 electron. A positive imbalance makes Vzz more positive, but uneven p orbitals, which aren't counted, often outweigh it.", "The isomer shift is against a source in Pt, from the density at the nucleus by a straight line that is fitted to the measured shifts of 12 sites. It misses those by nearly a fifth of their range, so the shift isn't given as a value.", "The remaining notes are on the crystal's structure and ground state.", "The crystal's relaxation moved far from the starting structure."]}, "run_times": {"this_property": ["r²SCAN single point with electric field gradients (6 atoms, 2,880 k-points): 3.6 min on 4 vCPUs (Intel Xeon).", "r²SCAN single point with electric field gradients on a coarser k-mesh as a check (6 atoms, 1,372 k-points): 51 s on 4 vCPUs (Intel Xeon).", "r²SCAN single point (6 atoms, 576 k-points): 42 s on 4 vCPUs (AMD EPYC).", "Together these used 21 vCPU-minutes."]}}